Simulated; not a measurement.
{"formula": "S2I2O11", "space_group": "Pna2_1", "property": "Bader charges", "method": {"name": "r²SCAN+rVV10, with Bader's analysis of the density", "program": "our DFT code", "known_error": "In our tests on over 100 crystals, our DFT code's and VASP's mean charges of an element differed by 0.01 e in the median, and by about 0.3 e at most, in perchlorates, where our DFT code's match a calculation with all the electrons."}, "notes": ["Sites are numbered by element in the order of the structure's list, and are given only where an element's atoms differ by 0.05 e or more.", "A Bader charge is not an oxidation state: in a salt it's usually smaller, and in an alloy it also counts how the atoms share the space.", "Our own script averages the atoms' charges, and gives any maximum of the density on a bond between two like atoms of a non-metal or metalloid to those atoms.", "The values leave out spin–orbit coupling.", "The remaining notes are on the crystal's structure and ground state.", "A real form can lie above another if it is made at high pressure or temperature. DFT can also misrank two forms, as r²SCAN puts rutile above anatase, and hcp Co above bcc.", "The gap in r²SCAN+rVV10 is typically 20 to 30% too narrow, by our tests.", "With spin–orbit coupling a gap in r²SCAN+rVV10 is usually too narrow, so it needn't be nearer the real one than the gap without."], "caution": "The crystal's structure or ground state is in some doubt; see the notes after the results.", "values": {"mean_charges_e": {"S": 3.97, "I": 2.75, "O": -1.22}, "charges_of_unlike_sites_e": {"O1": -1.05, "O2": -1.32, "O3": -1.35, "O4": -1.35, "O5": -1.02, "O6": -1.26, "O7": -1.02, "O8": -1.35, "O9": -1.35, "O10": -1.32, "O11": -1.03}, "mean_basin_volumes_Å3": {"S": 3.8, "I": 15.1, "O": 15.8}}, "structure": {"cell": {"a": 18.179, "b": 4.514, "c": 10.441}, "sites": [["S", "4a", 0.0981, 0.0293, 0], ["S", "4a", 0.153, 0.0141, 0.2526], ["I", "4a", 0.0474, 0.7747, 0.6901], ["I", "4a", 0.1985, 0.6884, 0.5638], ["O", "4a", 0.0458, 0.1637, 0.6893], ["O", "4a", 0.0497, 0.2613, 0.0537], ["O", "4a", 0.0584, 0.8084, 0.9271], ["O", "4a", 0.0901, 0.1512, 0.3102], ["O", "4a", 0.0915, 0.7134, 0.5231], ["O", "4a", 0.1241, 0.8353, 0.1245], ["O", "4a", 0.154, 0.7239, 0.7314], ["O", "4a", 0.1624, 0.1553, 0.9424], ["O", "4a", 0.1889, 0.7802, 0.3227], ["O", "4a", 0.2047, 0.2366, 0.2009], ["O", "4a", 0.2059, 0.302, 0.5493]], "relaxed_in": "r²SCAN+rVV10", "starting_structure": "a calculated one from the Materials Project"}, "ground_state": {"method": "r²SCAN+rVV10", "program": "our DFT code", "energy_above_hull_meV_per_atom": 8, "magnetic_order": "none"}, "notes_on_the_results": {"notes": ["The remaining notes are on the crystal's structure and ground state.", "The crystal lies 8 meV per atom above another structure of this formula, one from the Materials Project in space group P2_1/c, whose strongest bonds, judged by their lengths, form chains.", "The ground state's band edges weren't searched for again with spin–orbit coupling, so its gap with that may be too wide."]}, "run_times": {"this_property": ["Our DFT code, r²SCAN+rVV10 single point with Bader charges (60 atoms, 42 k-points): 1.8 min on 16 vCPUs (AMD EPYC)."]}}